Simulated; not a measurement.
{"formula": "NaHI2", "space_group": "Pnma", "property": "Bader charges", "method": {"name": "r²SCAN+rVV10, with Bader's analysis of the density", "program": "our DFT code", "known_error": "In our tests on over 100 crystals, our DFT code's and VASP's mean charges of an element differed by 0.01 e in the median, and by about 0.3 e at most, in perchlorates, where our DFT code's match a calculation with all the electrons."}, "notes": ["Sites are numbered by element in the order of the structure's list, and are given only where an element's atoms differ by 0.05 e or more.", "A Bader charge is not an oxidation state: in a salt it's usually smaller, and in an alloy it also counts how the atoms share the space.", "Our own script averages the atoms' charges, and gives any maximum of the density on a bond between two like atoms of a non-metal or metalloid to those atoms.", "The values leave out spin–orbit coupling.", "The remaining notes are on the crystal's structure and ground state.", "The gap of a halide in r²SCAN+rVV10 is typically 25 to 35% too narrow, by our tests.", "With spin–orbit coupling a gap in r²SCAN+rVV10 is usually too narrow, so it needn't be nearer the real one than the gap without."], "structure": {"cell": {"a": 15.891, "b": 4.574, "c": 6.786}, "sites": [["Na", "4c", 0.1246, 0.25, 0.0248], ["H", "4c", 0.375, 0.25, 0.0184], ["I", "4c", 0.3017, 0.25, 0.8072], ["I", "4c", 0.448, 0.25, 0.2537]], "relaxed_in": "r²SCAN+rVV10", "starting_structure": "a calculated one from the Alexandria database"}, "values": {"mean_charges_e": {"Na": 0.86, "H": 0.12, "I": -0.49}, "charges_of_unlike_sites_e": {"I1": -0.43, "I2": -0.55}, "mean_basin_volumes_Å3": {"Na": 10.1, "H": 5.5, "I": 53.4}}, "ground_state": {"method": "r²SCAN+rVV10", "program": "our DFT code", "energy_above_hull_meV_per_atom": 38, "magnetic_order": "none"}, "run_times": {"this_property": ["Our DFT code, r²SCAN+rVV10 single point with Bader charges (16 atoms, 80 k-points): 14 s on 16 vCPUs (Intel Xeon)."]}}